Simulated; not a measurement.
{"formula": "NbV2Mo2", "space_group": "R-3m", "property": "relaxed structure and formation energy", "method": {"name": "r²SCAN", "program": "dft", "known_error": "On alloys and other crystals with few anions or none in our tests, it missed measured formation enthalpies by 0.05 eV per atom and volumes by 1.5% on average. Its competing phases and elements may have used any of our builds. Put on one zero, their energies agreed within 0.13 meV per atom in nine of ten, but about one magnetic run in fifty ended in another state."}, "notes": ["A learned potential took the relaxation's first steps, and DFT finished it. No distortion of lower symmetry was looked for, except any that an order of spins or orbitals brings, so the crystal may be unstable against one.", "The hull is built from a list of measured and predicted phases of these elements, in the same method. Most of those were relaxed by a learned potential and then loosely by DFT, which in a few left the potential's cell as it was.", "In our tests the cohesive energies of 22 transition metals missed by 0.4 eV per atom on average, and a compound carries its elements' errors in proportion.", "The states at the Fermi level are averaged over about 0.1 eV.", "The formation energy is relative to bcc Nb, bcc V and bcc Mo.", "Our list of phases has no other structure of this formula, so none was compared."], "structure": {"cell": {"a": 4.348, "c": 13.849}, "sites": [["Nb", "3a", 0, 0, 0], ["V", "6c", 0, 0, 0.2038], ["Mo", "6c", 0, 0, 0.4043]], "relaxed_in": "r²SCAN", "before_relaxation": {"source": "a calculated one from the Alexandria database", "space_group": "R-3m", "cell": {"a": 4.391, "c": 13.825}, "sites": [["Nb", "3a", 0, 0, 0], ["V", "6c", 0, 0, 0.2035], ["Mo", "6c", 0, 0, 0.4041]]}}, "values": {"formation_energy_eV_per_atom": -0.09, "energy_above_hull_meV_per_atom": 32, "cohesive_energy_eV_per_atom": 5.5, "band_gap_eV": 0.0, "states_at_fermi_level_per_eV_per_atom": 0.76, "unenhanced_sommerfeld_coefficient_mJ_per_K2_per_mol_of_atoms": 1.79, "density_g_per_cm3": 8.5, "volume_Å3_per_atom": 15.12, "magnetic_order": "none", "dimensions_of_bonding": 3, "is_polar": false, "nearest_neighbours_Å": {"V–Mo": 2.64, "Nb–Mo": 2.7}, "neighbours": {"Nb": "6 Mo at 2.70 Å and 8 V (2 at 2.82 and 6 at 3.09 Å)", "V": "7 Mo (3 at 2.64, 1 at 2.78 and 3 at 3.11 Å), 3 V at 2.71 Å and 4 Nb (1 at 2.82 and 3 at 3.09 Å)", "Mo": "7 V (3 at 2.64, 1 at 2.78 and 3 at 3.11 Å), 4 Mo (1 at 2.65 and 3 at 3.19 Å) and 3 Nb at 2.70 Å"}, "lowest_mixture_of_other_formulas": [{"formula": "VMo", "space_group": "Pm-3m", "share_of_atoms": 0.5, "formation_energy_eV_per_atom": -0.13, "structure_is_from": "OQMD"}, {"formula": "Nb2V3Mo", "space_group": "R-3m", "share_of_atoms": 0.3, "formation_energy_eV_per_atom": -0.1, "structure_is_from": "Alexandria"}, {"formula": "NbMo", "space_group": "Pm-3m", "share_of_atoms": 0.2, "formation_energy_eV_per_atom": -0.13, "structure_is_from": "OQMD"}], "energy_above_that_mixture_meV_per_atom": 32}, "notes_on_the_results": {"notes": ["No lower state came from starting with parallel or opposed spins."]}, "run_times": {"relaxation_and_ground_state": ["The learned potential PET-OMat, first guess at the structure, which DFT may not use (5 atoms): 10 s on 4 vCPUs (AMD EPYC).", "r²SCAN single point, 10 runs: from 6 s (5 atoms, 8×8×8 k-mesh, light settings) to 17 s (5 atoms, 448 k-points, spin-polarised, light settings) on 4 vCPUs (AMD EPYC), summing to 1.8 min.", "r²SCAN single point, 2 runs (10 atoms, spin-polarised, light settings): 11 s (224 k-points) and 11 s (256 k-points) on 16 vCPUs (AMD EPYC).", "r²SCAN relaxation (5 atoms, 675 k-points, 6 steps): 13 s on 4 vCPUs (AMD EPYC).", "r²SCAN relaxation (5 atoms, 1,600 k-points, 6 steps): 11 s on 16 vCPUs (AMD EPYC).", "r²SCAN single point with band energies (5 atoms, 675 k-points, bands at 292 k-points): 12 s on 4 vCPUs (AMD EPYC).", "Together these used 18 vCPU-minutes."]}}